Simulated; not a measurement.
{"formula": "Ba2Cu2Te2S", "space_group": "C2/m", "property": "spin–orbit splittings at the band edges", "method": {"name": "r²SCAN with spin–orbit coupling", "program": "dft", "known_error": "In our tests on 11 semiconductors with no atom heavier than tellurium, r²SCAN's split-off energies were typically 5% under the measured ones (in Carrier and Wei, arXiv:cond-mat/0403409), while its gaps are usually too narrow, and its spin splittings have had only one test against measurement (Sakano et al., arXiv:1205.3005)."}, "notes": ["The bands, and so the gap, were made self-consistent with spin–orbit coupling, with no atom moved.", "The crystal has an inversion, which with time reversal keeps every level twofold, so no band's spins are split.", "Coordinates of k are in the reciprocal axes of the conventional cell.", "The remaining notes are on the crystal's structure and ground state.", "r²SCAN+rVV10 puts Cu's and Ag's filled d levels too high, so such a compound's gap is typically 0.6 to 1.1 eV too narrow, and can close.", "With spin–orbit coupling a gap in r²SCAN+rVV10 is usually too narrow, so it needn't be nearer the real one than the gap without."], "structure": {"cell": {"a": 12.749, "b": 4.339, "c": 8.032, "beta": 121.05}, "sites": [["Ba", "4i", 0.4572, 0, 0.7068], ["Cu", "4i", 0.2044, 0, 0.0657], ["Te", "4i", 0.1868, 0, 0.7189], ["S", "2a", 0, 0, 0]], "relaxed_in": "r²SCAN+rVV10", "starting_structure": "a calculated one from the Alexandria database"}, "values": {"r²SCAN_gap_without_the_coupling_eV": 1.12, "r²SCAN_gap_with_the_coupling_eV": 0.98, "valence_top_at": "Γ", "conduction_bottom_at": "zone-boundary point k = (1, 0, 0)", "valence_spin_splitting_meV": 0, "valence_spin_splitting_coefficient_α_eV_Å": 0, "conduction_spin_splitting_meV": 0, "conduction_spin_splitting_coefficient_α_eV_Å": 0}, "ground_state": {"method": "r²SCAN+rVV10", "program": "dft", "energy_above_hull_meV_per_atom": 31, "magnetic_order": "none"}, "notes_on_the_results": {"notes": ["Without the coupling, neither edge is a threefold level that lies clear of the other bands, so no split-off energy is given."]}, "run_times": {"this_property": ["r²SCAN single point, 2 runs (7 atoms): 8 s (48 k-points) and 13 s (200 k-points) on 4 vCPUs (AMD EPYC).", "r²SCAN single point with band energies, 3 runs (7 atoms, 48 k-points): from 8 s (bands at 20 k-points) to 16 s (bands at 105 k-points) on 4 vCPUs (AMD EPYC), summing to 32 s.", "r²SCAN+SOC single point with band energies (7 atoms, 48 k-points, with a search for the band edges over many further k-points): 12 s on 16 vCPUs (AMD EPYC).", "Together these used 6.7 vCPU-minutes."]}}